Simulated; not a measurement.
{"formula": "InAl2F9", "space_group": "P321", "property": "phonon spectrum", "method": {"name": "harmonic phonons by finite displacements in r²SCAN", "program": "The DFT code for the forces and phonopy 4.13 for the interpolation, with our own scripts for the force constants and sums", "known_error": "In our tests of r²SCAN on insulators without moments, the highest optical frequency at Γ, without any longitudinal shift, was typically 1.3% from the measured one (91 crystals) and the entropy at 298 K 1.2% (62), with nine in ten within about 6 and 4%, but one soft polar mode was 30% too low."}, "notes": ["The force constants are from frozen waves at 4 distinct wavevectors, on a superlattice that is at least 10 Å across.", "The LO–TO splitting is from Born charges and ε∞ found by perturbation theory with r²SCAN.", "The optical frequencies at Γ are without the shift of the longitudinal modes.", "The sums over the modes are given whether or not the crystal survives to each temperature, and leave out anharmonicity and thermal expansion.", "An instability between the calculated wavevectors could be missed, as could a weak one to a uniform strain.", "The Debye temperature is that of a Debye spectrum with the same mean frequency, and can lie far from the usual one, which rests on the sound waves.", "The dispersion's lines are in the reciprocal axes of the conventional cell, and run from Γ up to the wave that doubles the primitive cell. A point with * is interpolated, which is least sure for the lowest branches, and can make a real mode imaginary. At ζ = 0 the longitudinal modes have their shift for that direction.", "The remaining notes are on the crystal's structure and ground state.", "The gap of a halide in r²SCAN is typically 25 to 35% too narrow, by our tests."], "structure": {"cell": {"a": 5, "c": 6.775}, "sites": [["In", "1a", 0, 0, 0], ["Al", "2d", "1/3", "2/3", 0.351], ["F", "3f", 0.5864, 0, 0.5], ["F", "6g", 0.0761, 0.352, 0.1933]], "relaxed_in": "r²SCAN", "starting_structure": "a calculated one, made by putting other elements into a structure from the Materials Project or the Crystallography Open Database and relaxing it with the learned potential PET-OMat"}, "values": {"has_imaginary_modes": false, "highest_frequency_cm-1": 759, "optical_frequencies_at_gamma_cm-1": [107, 107, 134, 134, 155, 186, 187, 187, 235, 235, 242, 261, 278, 278, 304, 321, 344, 344, 394, 394, 414, 445, 445, 478, 487, 487, 556, 556, 612, 615, 615, 681, 714], "highest_longitudinal_frequency_at_gamma_cm-1": 759, "frequencies_at_zone_boundary_cm-1": {"A": [47, 47, 110, 110, 114, 136, 136, 165, 167, 167, 191, 229, 238, 238, 247, 276, 276, 329, 338, 350, 350, 387, 387, 425, 456, 456, 473, 473, 485, 571, 571, 608, 608, 671, 716, 759], "M": [71, 88, 103, 127, 142, 149, 160, 178, 199, 203, 205, 219, 220, 246, 259, 275, 289, 292, 302, 306, 350, 375, 379, 406, 459, 492, 495, 498, 543, 579, 591, 597, 610, 640, 684, 713], "L": [73, 87, 101, 127, 136, 147, 157, 164, 183, 191, 207, 225, 244, 259, 267, 268, 290, 301, 304, 309, 337, 359, 394, 401, 465, 478, 496, 521, 558, 582, 584, 592, 610, 620, 682, 709]}, "dispersion_cm-1": {"(ζ, 0, 0)": {"ζ = 0": [0, 0, 0, 107, 107, 134, 136, 155, 186, 187, 206, 235, 238, 242, 261, 278, 290, 304, 321, 344, 346, 394, 414, 423, 445, 451, 478, 487, 492, 556, 560, 612, 615, 681, 714, 737], "ζ = 1/4*": [57, 66, 83, 107, 131, 138, 158, 168, 185, 193, 205, 228, 234, 250, 252, 276, 284, 293, 318, 333, 346, 377, 385, 414, 461, 471, 486, 500, 514, 572, 574, 602, 612, 671, 691, 727], "ζ = 1/2": [71, 88, 103, 127, 142, 149, 160, 178, 199, 203, 205, 219, 220, 246, 259, 275, 289, 292, 302, 306, 350, 375, 379, 406, 459, 492, 495, 498, 543, 579, 591, 597, 610, 640, 684, 713]}, "(ζ, ζ, 0)": {"ζ = 0": [0, 0, 0, 107, 107, 134, 136, 155, 186, 187, 206, 235, 238, 242, 261, 278, 290, 304, 321, 344, 346, 394, 414, 423, 445, 451, 478, 487, 492, 556, 560, 612, 615, 681, 714, 737], "ζ = 1/3*": [96, 96, 100, 125, 125, 141, 172, 190, 190, 203, 203, 219, 237, 246, 246, 258, 281, 281, 326, 326, 327, 391, 394, 394, 472, 472, 500, 511, 540, 540, 606, 606, 615, 673, 673, 685], "ζ = 1/2": [71, 88, 103, 127, 142, 149, 160, 178, 199, 203, 205, 219, 220, 246, 259, 275, 289, 292, 302, 306, 350, 375, 379, 406, 459, 492, 495, 498, 543, 579, 591, 597, 610, 640, 684, 713]}, "(0, 0, ζ)": {"ζ = 0": [0, 0, 0, 107, 107, 134, 134, 163, 186, 187, 187, 235, 235, 242, 278, 278, 295, 304, 338, 344, 344, 394, 394, 430, 445, 445, 478, 487, 487, 556, 556, 615, 615, 673, 714, 759], "ζ = 1/4*": [36, 56, 78, 81, 109, 139, 143, 156, 170, 185, 196, 235, 237, 239, 266, 268, 285, 322, 338, 344, 348, 387, 395, 427, 449, 449, 476, 481, 488, 549, 580, 602, 617, 672, 715, 759], "ζ = 1/2": [47, 47, 110, 110, 114, 136, 136, 165, 167, 167, 191, 229, 238, 238, 247, 276, 276, 329, 338, 350, 350, 387, 387, 425, 456, 456, 473, 473, 485, 571, 571, 608, 608, 671, 716, 759]}}, "density_of_states": {"bin_width_cm-1": 40, "percent_of_modes": [0, 3, 7, 8, 9, 8, 9, 8, 6, 6, 2, 4, 8, 3, 5, 5, 4, 4, 1]}, "mean_frequency_cm-1": 345, "mean_frequency_by_element_cm-1": {"In": 191, "Al": 458, "F": 336}, "debye_temperature_of_the_mean_frequency_K": 661, "widest_gap_cm-1": 15, "branch_groups": [{"branches": 21, "range_cm-1": [0, 350], "kinetic_energy_percent": {"F": 82, "In": 13}}, {"branches": 3, "range_cm-1": [359, 430], "kinetic_energy_percent": {"F": 53, "Al": 42}}, {"branches": 12, "range_cm-1": [445, 759], "kinetic_energy_percent": {"F": 69, "Al": 29}}], "zero_point_energy_meV_per_atom": 64.1, "vibrational_free_energy_meV_per_atom": {"50 K": 64, "100 K": 62, "200 K": 53, "298 K": 37, "600 K": -51, "1000 K": -224}, "vibrational_entropy_J_per_K_mol_atoms": {"50 K": 1.2, "100 K": 4.8, "200 K": 12.9, "298 K": 19.9, "600 K": 35.0, "1000 K": 47.2}, "isochoric_heat_capacity_J_per_K_mol_atoms": {"50 K": 2.8, "100 K": 8.0, "200 K": 15.5, "298 K": 19.4, "600 K": 23.3, "1000 K": 24.3}, "isochoric_specific_heat_at_298_K_J_per_g_K": 0.685, "mean_on_site_force_constant_N_per_m": {"In": 358, "Al": 379, "F": 163}, "rms_displacement_along_one_axis_at_298_K_Å": {"In": 0.074, "Al": 0.072, "F": 0.107}, "rms_displacement_along_one_axis_at_0_K_Å": {"In": 0.034, "Al": 0.043, "F": 0.062}, "rms_displacement_by_axis_at_298_K_Å": {"In": {"c": 0.065, "perpendicular to c": 0.078}, "Al": {"c": 0.067, "perpendicular to c": 0.075}, "F": {"c": 0.105, "perpendicular to c": 0.107}}}, "ground_state": {"method": "r²SCAN", "program": "dft", "energy_above_hull_meV_per_atom": 28, "magnetic_order": "none"}, "notes_on_the_results": {"notes": ["The zone's boundary is listed only where a wave doubles the cell. The softest mode there has 80% of its kinetic energy on F and 16% on In. F moves furthest."]}, "run_times": {"this_property": ["r²SCAN single point, 15 runs (12 atoms, 144 k-points): 18 to 38 s each on 4 vCPUs, summing to 5.7 min.", "r²SCAN single point, 44 runs (24 atoms, 72 k-points): 14 to 38 s each on 16 vCPUs (Intel Xeon), summing to 18 min.", "r²SCAN DFPT permittivity and Born charges with their ground state (12 atoms, 100 k-points, further k-points of its own for the field's response): 17 s on 4 vCPUs (Intel Xeon Platinum 8488C).", "phonopy, phonon spectrum and thermal properties from given force constants (12 atoms): 8 s on 4 vCPUs (Intel Xeon).", "phonopy, phonon density of states from given force constants (12 atoms): 4 s on 4 vCPUs (Intel Xeon).", "phonopy, phonon dispersion from given force constants (12 atoms): 1 s on 4 vCPUs (Intel Xeon).", "Together these used 5.1 vCPU-hours."]}}